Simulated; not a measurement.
{"formula": "BaAsF", "space_group": "Cmcm", "property": "lattice thermal conductivity", "of": {"temperature_K": 600}, "method": {"name": "the phonons' Boltzmann equation with three-phonon, four-phonon and isotope scattering but none by electrons, and wave-like tunnelling between branches, on forces from r²SCAN+rVV10", "program": "The DFT code, phono3py 4.13 and FourPhonon 1.3, with our own scripts for the force constants", "known_error": "In our tests near 300 K, some in PBEsol, crystals that were too anharmonic for this method or had imaginary modes came out at 0.3 to 4 times the measured value."}, "notes": ["The crystal is taken as perfectly ordered, and any mixing of its elements on one kind of site, as in a solid solution, would usually lower the conductivity, and greatly if their masses differ widely.", "The supercells' electrons are smeared by 0.2 eV, which weakens any anomaly that comes from the Fermi surface.", "Wavevectors q are in the reciprocal axes of the conventional cell. After ≡ comes the shortest equivalent one."], "caution": "Some of these results are doubtful; see the notes after them.", "values": {"conductivity_W_per_m_K": null}, "structure": {"cell": {"a": 4.471, "b": 14.614, "c": 4.336}, "sites": [["Ba", "4c", 0, 0.1503, 0.25], ["As", "4c", 0, 0.4586, 0.25], ["F", "4c", 0, 0.7463, 0.25]], "relaxed_in": "r²SCAN+rVV10", "starting_structure": "a calculated one from the Alexandria database"}, "ground_state": {"method": "r²SCAN+rVV10", "program": "dft", "energy_above_hull_meV_per_atom": 0, "magnetic_order": "none"}, "notes_on_the_results": {"notes": ["The conductivity isn't settled, since in displacements as large as thermal motion's at 600 K the cubic forces are 36.1% of the harmonic ones, and we trust force constants of the lattice at rest only up to 30%. Its phonons' widths are on average 5.7% of their frequencies. The fitted force constants give no imaginary phonon.", "The solution itself came to 1.57 W/(m K), as a mean over directions. That and the figures below may be far off, and count as no values. In our tests, crystals that were too anharmonic mostly came out at 0.4 to 0.9 times their measured conductivities, but CuI at 4 times. The force constants were fitted to the forces in 156 randomly displaced supercells, without the long-range forces of Born charges, which need a gap.", "By direction, the solution came to 1.64 W/(m K) along a, 1.14 along b and 1.93 along c.", "In r²SCAN+rVV10 the crystal has no gap, or one of under 0.1 eV. Heat that electrons carry, which is most of a good metal's, is left out, and so is their scattering of phonons. In our test, InAs, InSb and black phosphorus, whose calculated gaps are under 0.1 eV, came within 13% of their measured conductivities. Cu, TiC and θ-TaN came within 15% of the lattice's part in published calculations that have that scattering, but W was 4 times as high. Al was about 2 to 3.5 times as high as published even without it. TiN, HfN, TaC and NbC, which were checked for their high values, were 4 to 9 times as high as published lattice parts.", "The heat capacity is 1.73 MJ/(m³ K). In displacements as large as classical thermal motion's, the cubic forces are 36% of the harmonic ones. The strongest bonds set that figure, which says little of a loosely held atom. Over all the modes, most of which carry little heat, the phonons' widths are on average 5.7% of their frequencies. Four-phonon collisions make 20% of the scattering of those that carry the heat.", "Half of the heat is carried by phonons below 55 cm⁻¹, and nine tenths below 96, in a spectrum that reaches 279. Half is carried by free paths of over 7.4 nm, in modes that hold 3.5% of the heat capacity. Half is carried by phonons that are faster than 1.9 km/s, and half by those that live longer than 4.1 ps. These medians follow whichever modes still carry the heat, so more scattering can raise them.", "By frequency, in steps of 25 cm⁻¹ from zero, the shares of the heat are 17, 27, 33, 14, 1, 1, 0, 1 and 2%, with 5% above 225. By branch, counted from the lowest at each wavevector, the first 6 carry 27, 20, 29, 5, 5 and 3%, and the other 12 together 11%.", "These are the 8 modes with the largest shares of the heat on this mesh of 1,950 wavevectors, each with its number of equivalent wavevectors, its frequency, speed and lifetime, and their joint share: branch 3 at q = (0, 0, 1/15), ×2, 22 cm⁻¹, 4.2 km/s, 30 ps, 2.0%; branch 3 at q = (1/13, 0, 0), ×2, 22 cm⁻¹, 3.8 km/s, 30 ps, 2.0%; branch 3 at q = (0, 1/5, 0), ×2, 16 cm⁻¹, 3.3 km/s, 52 ps, 1.9%; branch 1 at q = (1/13, 0, 1/15), ×4, 20 cm⁻¹, 2.4 km/s, 31 ps, 1.3%; branch 1 at q = (1/13, 1/5, 0), ×4, 13 cm⁻¹, 2.0 km/s, 42 ps, 1.1%; branch 3 at q = (1/13, 0, 1/15), ×4, 29 cm⁻¹, 3.7 km/s, 10 ps, 1.0%; branch 1 at q = (1/13, 1/5, 1/15), ×8, 18 cm⁻¹, 2.3 km/s, 16 ps, 1.0%; branch 3 at q = (1/13, 1/5, 1/15), ×8, 35 cm⁻¹, 3.8 km/s, 5.5 ps, 0.9%. The modes nearest Γ also stand for the longer waves that the mesh misses, so their shares, and those of the lowest frequencies, depend on the mesh. The four-phonon rates are sampled at random, so the lifetime and share of a mode that is scattered mostly that way can be far off.", "It would be 29% higher without four-phonon scattering, the same with one isotope of each element, and 1% lower by relaxation times, which treat every collision as resisting the flow. Tunnelling between modes gives 8% of it, or 0.13 W/(m K), which is left out of the shares of the heat above. Our own correction for the longest sound waves, which phono3py's mesh samples poorly, gives 7% of the conductivity. In grains of 100 nm, whose walls scatter every phonon, it is 1.36 W/(m K), or 87% as much. That includes 0.13 W/(m K) of tunnelling, which was calculated again with the walls' scattering added to the modes' widths. Of the heat in those grains, tunnelling aside, half is carried below 58 cm⁻¹ and nine tenths below 116, and the lowest three branches carry 73%. With tunnelling, the conductivity within such a grain is 1.41 W/(m K) along a, 0.97 along b and 1.71 along c. Tunnelling isn't calculated again for the mean values without four-phonon scattering and with one isotope of each element, but is held at 0.13 W/(m K).", "By the fitted force constants, the lowest optical mode at Γ is 84 cm⁻¹, moving the atoms mostly along a, with 59% of its kinetic energy on Ba and 40% on As; and the lowest mode of the waves that double the cell, at the zone-boundary point q = (1, 0, 0) ≡ (0, 1, 0), is 45 cm⁻¹, moving the atoms mostly along c, with 85% of its kinetic energy on Ba and 11% on F. A mode can be low because its atoms are heavy, so these shares needn't show which atom is held most loosely.", "At 600 K its phonons are strongly damped. Heat then also shifts their frequencies, which is left out, and can change the value by a third or more.", "A separate calculation of its harmonic spectrum, by frozen waves, found no imaginary mode at its own wavevectors."]}, "run_times": {"this_property": ["Drawing of randomly displaced supercells: 1 s on 4 vCPUs (AMD EPYC).", "r²SCAN+rVV10 single point, 160 runs: from 8 s (18 atoms, 48 k-points) to 47 s (30 atoms, 96 k-points) on 16 vCPUs (AMD EPYC), summing to 71 min.", "phono3py and FourPhonon, phonon Boltzmann transport with three-phonon scattering and randomly sampled four-phonon processes, after a fit of force constants to given forces (6 atoms, 1,950 three-phonon q-points): 4.1 min on 16 vCPUs (Intel Xeon).", "Together these used 20 vCPU-hours."]}}